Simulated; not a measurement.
{"formula": "Sr2TiSnO6", "space_group": "Fm-3m", "property": "refractive index and optical absorption", "method": {"name": "r²SCAN by independent particles, moved to HSE06's gap, without excitons, local fields, phonons or spin–orbit coupling", "program": "dft", "known_error": "In our tests on 54 crystals with direct gaps over 1.2 eV, it missed the refractive index measured below the gap by 3% on average, while Abbe numbers were about a quarter too high, and absorption near the edge was often only half the measured."}, "notes": ["The onsets share the error of HSE06's gap. In our tests on 35 oxides of early transition metals to which it gave over 4 eV, HSE06's gap was always wider than the measured one, mostly an edge of absorption, by 1.0 eV on average.", "The remaining notes are on the crystal's structure and ground state.", "In a wide-gap oxide of Ti, V, Nb, Ta, Mo or W, the gap in r²SCAN is typically 0 to 15% below the measured edge of absorption, by our tests."], "structure": {"cell": {"a": 7.968}, "sites": [["Sr", "8c", 0.25, 0.25, 0.25], ["Ti", "4a", 0, 0, 0], ["Sn", "4b", 0.5, 0.5, 0.5], ["O", "24e", 0.2445, 0, 0]], "relaxed_in": "r²SCAN", "starting_structure": "a calculated one from the Materials Project"}, "values": {"refractive_index_at_long_wavelengths": 2.02, "electronic_permittivity": 4.07, "refractive_index_at_589_nm": 2.06, "abbe_number": 31, "onset_of_direct_absorption_at_1_per_μm_eV": 4.92, "onset_above_band_gap_eV": 0.07, "onset_of_direct_absorption_at_10_per_μm_eV": 5.34, "direct_absorption_at_589_nm_per_μm": 0, "efficiency_of_an_ideal_solar_cell_0.5_μm_thick_by_direct_absorption_percent": 0.0}, "ground_state": {"method": "r²SCAN", "program": "dft", "energy_above_hull_meV_per_atom": 16, "magnetic_order": "none"}, "notes_on_the_results": {"notes": ["Every transition is moved up by 1.26 eV, which makes the least direct gap 4.85 eV, as in HSE06. That is also its band gap.", "The transition across r²SCAN's least direct gap, at Γ, is forbidden or nearly so: its Kane energy 2|p|²/m is under 0.01 eV. The first transition at that point whose mean Kane energy is 1 eV or more lies 0.67 eV higher.", "Up to 12 eV, the mean ε₂, smoothed by 0.1 eV, has peaks of 4.8 at 5.6 eV, 6.0 at 9.8 eV and 4.2 at 11.1 eV."]}, "run_times": {"this_property": ["HSE06 single point (10 atoms, 4×4×4 k-mesh): 6 s on 16 vCPUs (AMD EPYC).", "r²SCAN single point with independent-particle optics (10 atoms, 5×5×5 k-mesh, 85 bands, k·p interpolation between the k-points): 18 s on 4 vCPUs (AMD EPYC).", "r²SCAN single point with independent-particle optics (10 atoms, 5×5×5 k-mesh, 1 k-point for the optics, 33 empty bands): 6 s on 4 vCPUs (AMD EPYC).", "Together these used 3.2 vCPU-minutes."]}}